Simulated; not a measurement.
{"formula": "CrTa6C3S6", "space_group": "C2/m", "property": "band gap", "method": {"name": "HSE06, without phonons or spin–orbit coupling", "program": "dft", "known_error": "In our tests HSE06 left no gap in two magnets that are measured to have one of about 1 eV or more."}, "notes": ["The calculation keeps the crystal's symmetry, so it could miss a gap that needs orbitals or charges to order, or atoms to pair.", "The remaining notes are on the crystal's structure and ground state.", "r²SCAN can give a metal moments that are too large, or that the real one lacks, and can choose the wrong order."], "values": {"band_gap_eV": 0.0}, "structure": {"cell": {"a": 5.739, "b": 9.948, "c": 8.792, "beta": 102.55}, "sites": [["Cr", "2a", 0, 0, 0], ["Ta", "4i", 0.123, 0, 0.3719], ["Ta", "8j", 0.1228, 0.3338, 0.3669], ["C", "2d", 0, 0.5, 0.5], ["C", "4h", 0, 0.17, 0.5], ["S", "4i", 0.275, 0, 0.8251], ["S", "8j", 0.2258, 0.1667, 0.1771]], "relaxed_in": "r²SCAN", "starting_structure": "a calculated one from the Materials Project"}, "ground_state": {"method": "r²SCAN", "program": "dft", "energy_above_hull_meV_per_atom": 7, "band_gap_eV": 0.0, "band_gap_with_spin_orbit_eV": 0.0, "magnetic_order": "antiferromagnetic"}, "run_times": {"this_property": ["HSE06 single point with band energies, 2 runs (32 atoms, 30 k-points, bands at 15 k-points, spin-polarised): 1.7 to 2.0 min each on 32 vCPUs (AMD EPYC).", "PBEsol+U single point, 2 runs (32 atoms, 6 k-points, spin-polarised): 16 to 20 s each on 4 vCPUs (AMD EPYC).", "PBEsol+U search for the lowest filling of the orbitals (32 atoms, 6 k-points, spin-polarised, light settings): 2.8 min on 4 vCPUs (AMD EPYC).", "Together these used 2.2 vCPU-hours."]}}